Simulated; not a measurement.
{"formula": "Sr3Bi2Te2S4", "space_group": "R-3m", "property": "electronic permittivity and Born charges", "method": {"name": "HSE06 perturbation theory, with the ions held, on the structure from r²SCAN+rVV10", "program": "dft", "known_error": "In our tests of HSE06 on 19 crystals without moments, the electronic permittivity was typically 2% from the measured one, and at worst 35% too low."}, "notes": ["The structure's stability wasn't tested in HSE06.", "The remaining notes are on the crystal's structure and ground state.", "The ground state's two gaps alone don't show whether spin–orbit coupling has inverted the bands.", "Without spin–orbit coupling, the gap in r²SCAN+rVV10 of a compound of Pb, Bi or Po can be far wider than the real one, as it is in PbTe and Bi₂Te₃.", "With spin–orbit coupling a gap in r²SCAN+rVV10 is usually too narrow, unless the bands are inverted, so it needn't be nearer the real one than the gap without."], "caution": "Some of these results are doubtful; see the notes after them.", "values": {"electronic_permittivity": null, "refractive_index": null, "principal_refractive_indices": null, "birefringence": null, "reflectance_below_the_gap": null, "electronic_polarisability_Å3_per_formula_unit": null, "electronic_permittivity_tensor": null, "born_charges_e": null}, "structure": {"cell": {"a": 4.261, "c": 61.865}, "sites": [["Sr", "3a", 0, 0, 0], ["Sr", "6c", 0, 0, 0.2773], ["Bi", "6c", 0, 0, 0.4458], ["Te", "6c", 0, 0, 0.1923], ["S", "6c", 0, 0, 0.0835], ["S", "6c", 0, 0, 0.3614]], "relaxed_in": "r²SCAN+rVV10", "starting_structure": "a calculated one, made by putting other elements into a structure from the Materials Project or the Crystallography Open Database and relaxing it with the learned potential PET-OMat"}, "ground_state": {"method": "r²SCAN+rVV10", "program": "dft", "energy_above_hull_meV_per_atom": 12, "magnetic_order": "none"}, "notes_on_the_results": {"notes": ["Those differ slightly, which adds to the error of any difference between the runs, and can by itself fail a check.", "The numbers that follow are only as calculated, and are too unsure to count as results. The response to a field didn't converge with the k-points of our usual mesh, and a run on a finer one gave no result.", "Electronic permittivity ε∞, with the ions held: 8.87 in the plane of a and b and 5.89 along c, with a mean of 7.88. Well below the gap and above the vibrations, the mean gives a refractive index of 2.807, and the birefringence is 0.552, with the lower index for a field along c.", "Born charges in e, as means over directions: Sr1 +2.68 (principal values +2.36, +2.36 and +3.32), Sr2 +2.62 (principal values +2.35, +2.35 and +3.17), Bi +4.29 (principal values +1.70, +5.59 and +5.59), Te −1.89 (principal values −2.60, −2.60 and −0.47), S1 −3.65 (principal values −4.10, −4.10 and −2.77), S2 −2.71 (principal values −3.29, −2.42 and −2.42).", "Where the gap without exact exchange is narrow or closed, as it is here, HSE06's electronic permittivity can be far off.", "Spin–orbit coupling more than halves the gap in r²SCAN+rVV10, so these values, which leave it out, may be far off."]}, "run_times": {"this_property": ["HSE06 single point (11 atoms, 25 k-points): 11 s on 16 vCPUs (AMD EPYC 9R45).", "HSE06 DFPT permittivity and Born charges with their ground state (11 atoms, 25 k-points): 8.3 min on 32 vCPUs (AMD EPYC).", "r²SCAN DFPT permittivity and Born charges with their ground state (11 atoms, 25 k-points): 72 s on 4 vCPUs (AMD EPYC).", "r²SCAN DFPT permittivity and Born charges with their ground state (11 atoms, 100 k-points, further k-points of its own for the field's response): 41 s on 16 vCPUs (AMD EPYC).", "HSE06 DFPT permittivity and Born charges with their ground state, unfinished (11 atoms, 121 k-points): 10 h on 32 vCPUs (Intel Xeon).", "Together these used 325 vCPU-hours."]}}